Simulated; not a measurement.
{"formula": "SnSeS", "space_group": "P3m1", "property": "point defect", "of": {"defect": "Sn vacancy"}, "method": {"name": "HSE06 supercell at one k-point, with the atoms held where r²SCAN+rVV10 left them after a search in PBEsol, and corrected for its size", "program": "VASP 6.6.1, with our DFT code for the band gap and the permittivities, and pydefect 0.10.1 for the correction"}, "notes": ["Charges from +4 to −4 were calculated, in a supercell of 54 atoms whose images lie 11.2 Å apart. There, at one mean-value k-point, away from Γ, VASP relaxed 57 defect structures with PBEsol, and then, with r²SCAN+rVV10, the best at each charge that the defect held. A relaxation stops, often at its first step in the second functional, once it is predicted to gain under 4 meV more in the first or 8 meV in the second, and that gain is counted. One that runs out of steps may have up to 50 meV left. The size correction (after Kumagai and Oba) uses a static permittivity of 6.7 to 19.0 by axis.", "The remaining notes are on the crystal's structure and ground state.", "The gap in r²SCAN+rVV10 is typically 20 to 30% too narrow, by our tests.", "With spin–orbit coupling a gap in r²SCAN+rVV10 is usually too narrow, so it needn't be nearer the real one than the gap without."], "caution": "Some of these results are doubtful; see the notes after them.", "values": {"host_band_gap_eV": 1.62, "stable_charges": [4, 2, 1, 0], "transition_levels": [{"charges": "+4/+2", "above_valence_band_eV": 0.23, "below_conduction_band_eV": 1.39}, {"charges": "+2/+1", "above_valence_band_eV": 0.6, "below_conduction_band_eV": 1.03}, {"charges": "+1/0", "above_valence_band_eV": 0.7, "below_conduction_band_eV": 0.92}]}, "structure": {"cell": {"a": 3.744, "c": 6.097}, "sites": [["Sn", "1a", 0, 0, 0], ["Se", "1b", "1/3", "2/3", 0.2611], ["S", "1c", "2/3", "1/3", 0.7624]], "relaxed_in": "r²SCAN+rVV10", "starting_structure": "a calculated one from the Materials Project"}, "ground_state": {"method": "r²SCAN+rVV10", "program": "our DFT code", "energy_above_hull_meV_per_atom": 14, "magnetic_order": "none"}, "notes_on_the_results": {"notes": ["VASP then ran HSE06 on six of the defect's structures and on the perfect cell, with the atoms held. Those are the states that were stable in r²SCAN or might become so, and the hybrid hasn't tested any other charge. The valence-band top is the perfect cell's highest level, moved by r²SCAN's step from its k-point to the true top, and the gap of 1.6 eV is HSE06's by our DFT code. These values leave out spin–orbit coupling, which narrows the ground state's gap by 0.12 eV.", "As the Fermi level rises through the gap, the defect's charge goes from +4 to +2, then +1, then 0. (+4/+2) lies 0.23 eV above the valence-band top and 1.39 eV below the conduction-band bottom. It takes more than one electron at once (negative U), and there the charge +3 lies 0.44 eV higher. (+2/+1) lies 0.60 eV above the valence-band top and 1.03 eV below the conduction-band bottom. (+1/0) lies 0.70 eV above the valence-band top and 0.92 eV below the conduction-band bottom. No negative state was found to be stable in the gap (though the crossing (0/−2) lies only 0.34 eV inside the conduction band).", "Counting from the valence-band top, the study from r²SCAN+rVV10's energies, in the same gap, has (+4/+2) at 0.11 eV; (+2/+1) at 0.49 eV; (+1/0) at 0.68 eV.", "At a charge of 0, one Se atom nearby moves 2.2 Å, into the empty site, and then has 2 Se at 2.51 Å and 2 S at 2.73 Å. At a charge of +1, with one unpaired electron and 86% of the atoms' spin on one S and one Se, one Se atom nearby moves 2.5 Å, into the empty site, and then has 2 Se at 2.44 Å and 3 S at 2.80 to 2.89 Å. At a charge of +2, one Se atom nearby moves 2.8 Å, into the empty site, and then has 1 S at 2.24 Å and 2 Se at 2.55 Å. At a charge of +4, one S atom nearby moves 2.1 Å, and then has 1 Se at 2.26 Å and 1 Sn at 2.59 Å, and 6 atoms have between them formed 2 S–Se bonds of 2.22 to 2.26 Å and 2 Se–Se bonds of 2.36 to 2.43 Å.", "At a charge of 0, HSE06 leaves a force of 0.7 eV/Å, net of any in the perfect cell, on an atom, so that state might gain up to some tenths of an eV by relaxing.", "At a charge of −2 or above, the vacancy's holes can bond the anions around it in many ways. So further starting structures brought those anions together, or moved one towards the empty site. The most promising new structures, if any, were also relaxed in r²SCAN+rVV10, and count where it finds them clearly lower. A still lower one isn't ruled out. That near the valence-band top, and at so high a charge, (+4/+2) may not lie in the gap at all, given the error of the correction for the cell's size.", "At a charge of 0, +1 and +2 it has in effect become Se on Sn's site beside a vacancy of Se. No barrier to that change was calculated, so a plain vacancy may persist, with other levels. Only the nearest neighbours are listed, so longer bonds may be left out.", "The charge +1 is stable by only 0.05 eV, which is within this method's error, so it may not be stable at all.", "The remaining notes are on the crystal's structure and ground state.", "Another structure of this formula, one from OQMD in space group Pmn2_1, lies 9 meV per atom below the crystal."], "on_the_method": {"known_error": "This sort of defect wasn't checked systematically, but donors' levels deeper than 0.1 eV were 0.3 eV from measured ones on average, and anion vacancies' 0.5 eV."}}, "run_times": {"this_property": ["Our DFT code, r²SCAN single point, 2 runs (3 atoms): 6 s (144 k-points) and 11 s (600 k-points) on 4 vCPUs (AMD EPYC).", "Our DFT code, r²SCAN single point with band energies, 3 runs (3 atoms, 144 k-points): from 6 s (bands at 35 k-points) to 8 s (bands at 127 k-points) on 4 vCPUs (AMD EPYC), summing to 20 s.", "Our DFT code, HSE06 single point with band energies (3 atoms, 243 k-points, bands at 5 k-points): 41 s on 16 vCPUs (Intel Xeon).", "Our DFT code, r²SCAN single point with band energies (3 atoms, 288 k-points, bands at 4 k-points): 4 s on 4 vCPUs (Intel Xeon).", "Our DFT code, r²SCAN DFPT Γ-point phonons, permittivity and Born charges with their ground state (3 atoms, 243 k-points, further k-points of its own for the field's response): 44 s on 4 vCPUs (Intel Xeon).", "pydefect, finite-size charge corrections, 63 runs: 2 to 4 s each on 4 vCPUs, summing to 2.5 min.", "Its runs, timed or not, include those on the perfect crystal, and the semilocal search for the defect's structures."]}}